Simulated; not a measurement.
{"formula": "Rb2AgVS4", "space_group": "Fddd", "property": "relaxed structure and ground state", "method": {"name": "BEEF-vdW", "program": "VASP 6.6.1", "in_general": "The crystal is relaxed with density functional theory in VASP, a plane-wave PAW code, using BEEF-vdW, a nonlocal van der Waals functional that was trained on molecules, solids and surfaces, with spin. DFT starts from a learned potential's guess (PET-MAD or PET-OMat) where that lies near the starting structure, and from the starting structure too where the guess goes far. A few collinear magnetic orders are tried wherever a moment survives, and the relaxation keeps the starting symmetry unless such an order lowers it. All this is at 0 K, for perfectly ordered crystals, without zero-point energy, spin–orbit coupling or a Hubbard U. VASP gives the energies, forces and stresses, and our own optimiser moves the atoms and the cell, with the stress corrected for the finite cutoff."}, "values": {"volume_Å3_per_atom": 30.38, "density_g_per_cm3": 3.13, "formation_energy_eV_per_atom": -1.011, "band_gap_eV": 1.39, "least_direct_gap_eV": 1.5, "magnetic_order": "none"}, "structure": {"origin_choice": 2, "cell": {"a": 5.922, "b": 13.766, "c": 23.851}, "sites": [["Rb", "16g", 0.125, 0.125, 0.4454], ["Ag", "8a", 0.125, 0.125, 0.125], ["V", "8b", 0.125, 0.125, 0.625], ["S", "32h", 0.075, 0.2797, 0.9291]], "relaxed_in": "BEEF-vdW", "starting_structure": "a measured one from the Crystallography Open Database", "before_relaxation": {"space_group": "Fddd", "origin_choice": 2, "cell": {"a": 5.82, "b": 13.359, "c": 23.184}, "sites": [["Rb", "16g", 0.125, 0.125, 0.4451], ["Ag", "8a", 0.125, 0.125, 0.125], ["V", "8b", 0.125, 0.125, 0.625], ["S", "32h", 0.0785, 0.2775, 0.9302]]}}, "measured": ["Measured at an unlisted temperature: a = 5.820 Å, b = 13.359 Å and c = 23.184 Å (Bensch and Dürichen, Chemische Berichte, 1996; COD 1509519). The relaxed volume is 7.9% larger. In the measured cell, the relaxed fractional coordinates put every atom within 0.05 Å of its measured place."], "notes_on_the_results": {"notes": ["Relaxed Rb₂AgVS₄: space group Fddd, 16 atoms in the primitive cell, 30.38 Å³ per atom, 3.13 g/cm³", "Neighbours: Rb has 8 S at 3.43 to 3.91 Å. Ag has 4 S at 2.56 Å and 2 V at 2.96 Å [AgS₄ tetrahedron, angles 92 to 119°]. V has 4 S at 2.19 Å and 2 Ag at 2.96 Å [VS₄ tetrahedron, angles 106 to 114°]. S has 1 V at 2.19 Å, 1 Ag at 2.56 Å (V–S–Ag 77°) and 4 Rb at 3.43 to 3.91 Å.", "Formation energy: −1.011 eV per atom, from bcc Rb (space group Im-3m), fcc Ag (space group Fm-3m), bcc V (space group Im-3m) and orthorhombic S₈ (space group Fddd).", "Magnetism: no moments survive from a start with parallel spins.", "Band gap (BEEF-vdW): 1.39 eV, indirect, from a point near k = (0.5, 0, 0.04) to Γ. The least direct gap is 1.50 eV, at a point near k = (0.49, 0, 0). Here k is in the reciprocal axes of the conventional cell."]}, "run_times": {"this_calculation": ["VASP, BEEF-vdW single point, 2 runs (16 atoms): 2.5 min (15 k-points, spin-polarised, light settings) and 3.3 min (48 k-points) on 32 vCPUs (AMD EPYC).", "The learned potential PET-OMat, finite-difference Hessian to precondition DFT's relaxation (16 atoms): 11 s on 4 vCPUs (AMD EPYC).", "VASP, BEEF-vdW relaxation (16 atoms, 15 k-points, 3 steps): 6.6 min on 32 vCPUs (AMD EPYC).", "VASP, BEEF-vdW single point with band energies (16 atoms, 20 k-points, bands at 121 k-points): 18 min on 32 vCPUs (AMD EPYC).", "Together these used 16 vCPU-hours."]}}